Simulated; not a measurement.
{"formula": "Ca2SiO4", "space_group": "P2_1/c", "property": "lattice thermal conductivity", "of": {"temperature_K": 300}, "method": {"name": "the phonons' Boltzmann equation with three-phonon, four-phonon and isotope scattering, and wave-like tunnelling between branches, on forces from r²SCAN", "program": "The DFT code, phono3py 4.13 and FourPhonon 1.3, with our own scripts for the force constants", "known_error": "In our test of r²SCAN near 300 K on 44 crystals that are bonded in three dimensions, it lay typically 13% above single crystals' measured values and 50% above polycrystals', and one in ten was off by a factor of 2."}, "notes": ["The conductivity is a mean over directions, for the perfect lattice as it is at 0 K, whether or not that survives to this temperature.", "The force constants were fitted to the forces in 70 randomly displaced supercells, with Born charges found by perturbation theory with r²SCAN.", "The strongest bonds set the cubic forces' share, which says little of a loosely held atom.", "The carriers' medians are weighted by the heat that each mode carries, and that of the free path needn't be the product of the other two. These medians follow whichever modes still carry the heat, so more scattering can raise them.", "Branches are counted from the lowest at each wavevector.", "The phonons' mesh has 45 wavevectors, and a listed mode's share of the heat is that of all its equivalent wavevectors together. The modes nearest Γ also stand for the longer waves that the mesh misses, so their shares, and those of the lowest frequencies, depend on the mesh. The four-phonon rates are sampled at random, so the lifetime and share of a mode that is scattered mostly that way can be far off.", "Tunnelling between branches is in the conductivity, and is left out of the shares of the heat and of the medians.", "An element's sites are numbered in the order in which the structure lists them.", "Wavevectors q are in the reciprocal axes of the conventional cell.", "The remaining notes are on the crystal's structure and ground state.", "A real form can lie above another if it is made at high pressure or temperature. DFT can also misrank two forms, as r²SCAN puts rutile above anatase, and hcp Co above bcc.", "The gap in r²SCAN is typically 20 to 30% too narrow, by our tests."], "values": {"conductivity_W_per_m_K": 1.3, "conductivity_by_axis_W_per_m_K": {"a": 1.4, "b": 1.2, "c": 1.3}, "principal_conductivities_W_per_m_K": [1.2, 1.2, 1.5], "isotopically_pure_conductivity_W_per_m_K": 1.3, "conductivity_in_100_nm_grains_W_per_m_K": 1.3, "conductivity_by_axis_within_one_100_nm_grain_W_per_m_K": {"a": 1.3, "b": 1.2, "c": 1.2}, "frequency_below_which_heat_is_carried_in_100_nm_grains_cm-1": {"50%": 63, "90%": 288}, "percent_of_heat_by_the_lowest_three_branches_in_100_nm_grains": 45, "lattice_thermal_diffusivity_mm2_per_s": 0.63, "isochoric_heat_capacity_MJ_per_m3_K": 2.1, "heat_carriers": {"median_free_path_nm": 3.8, "median_speed_km_per_s": 2.6, "median_lifetime_ps": 1.5, "percent_of_heat_capacity_that_carries_half_the_heat": 0.95}, "frequency_below_which_heat_is_carried_cm-1": {"50%": 61, "90%": 273}, "percent_of_heat_by_frequency_cm-1": {"0 to 50": 42, "50 to 100": 25, "100 to 150": 10, "150 to 200": 6, "200 to 250": 4, "250 to 300": 3, "300 to 350": 3, "350 to 400": 2, "over 400": 4}, "percent_of_heat_by_branch": {"1": 16, "2": 18, "3": 14, "4": 6, "5": 2, "6": 1, "7 to 168": 42}, "modes_that_carry_the_most_heat": [{"branch": 3, "at": "q = (1/5, 0, 0)", "equivalent_wavevectors": 2, "frequency_cm-1": 49, "speed_km_per_s": 6.0, "lifetime_ps": 4.0, "percent_of_heat": 6.8}, {"branch": 2, "at": "q = (1/5, 0, 0)", "equivalent_wavevectors": 2, "frequency_cm-1": 27, "speed_km_per_s": 3.3, "lifetime_ps": 8.9, "percent_of_heat": 4.6}, {"branch": 1, "at": "q = (1/5, 1/3, 0)", "equivalent_wavevectors": 4, "frequency_cm-1": 42, "speed_km_per_s": 3.0, "lifetime_ps": 3.9, "percent_of_heat": 4.6}, {"branch": 2, "at": "q = (0, 0, 1/3)", "equivalent_wavevectors": 2, "frequency_cm-1": 41, "speed_km_per_s": 3.2, "lifetime_ps": 5.5, "percent_of_heat": 4.5}, {"branch": 3, "at": "q = (1/5, 0, −1/3)", "equivalent_wavevectors": 2, "frequency_cm-1": 46, "speed_km_per_s": 3.4, "lifetime_ps": 5.5, "percent_of_heat": 4.2}, {"branch": 1, "at": "q = (1/5, 0, 0)", "equivalent_wavevectors": 2, "frequency_cm-1": 27, "speed_km_per_s": 3.5, "lifetime_ps": 6.9, "percent_of_heat": 4.1}, {"branch": 2, "at": "q = (1/5, 0, −1/3)", "equivalent_wavevectors": 2, "frequency_cm-1": 43, "speed_km_per_s": 3.3, "lifetime_ps": 5.5, "percent_of_heat": 4.1}, {"branch": 9, "at": "q = (0, 1/3, 0)", "equivalent_wavevectors": 2, "frequency_cm-1": 86, "speed_km_per_s": 3.5, "lifetime_ps": 2.4, "percent_of_heat": 2.4}], "heat_capacity_weighted_anharmonic_linewidth_percent_of_frequency": 3.9, "cubic_forces_at_classical_thermal_displacements_percent_of_harmonic": 15, "four_phonon_percent_of_heat_carrying_phonons_scattering": 23, "tunnelling_percent_of_conductivity": 53}, "structure": {"cell": {"a": 8.336, "b": 9.636, "c": 9.965, "beta": 97.06}, "sites": [["Ca", "4e", 0.1234, 0.0491, 0.2904], ["Ca", "4e", 0.1716, 0.0788, 0.9284], ["Ca", "4e", 0.3206, 0.0745, 0.5965], ["Ca", "4e", 0.3996, 0.7171, 0.5624], ["Si", "4e", 0.0199, 0.7042, 0.9299], ["Si", "4e", 0.4519, 0.0691, 0.1934], ["O", "4e", 0.0659, 0.1217, 0.7042], ["O", "4e", 0.0393, 0.6304, 0.4019], ["O", "4e", 0.1136, 0.1926, 0.4627], ["O", "4e", 0.1912, 0.6275, -0.0174], ["O", "4e", 0.2868, -0.0139, 0.1337], ["O", "4e", 0.4006, 0.0355, 0.8308], ["O", "4e", 0.4508, 0.0905, 0.3572], ["O", "4e", 0.4611, 0.217, 0.1172]], "relaxed_in": "r²SCAN", "starting_structure": "a measured one from the Crystallography Open Database"}, "ground_state": {"method": "r²SCAN", "program": "dft", "energy_above_hull_meV_per_atom": 16, "magnetic_order": "none"}, "notes_on_the_results": {"notes": ["The direction of the lowest principal value lies 33° from c.", "The conductivity would be 20% higher without four-phonon scattering, and unchanged in the relaxation-time approximation.", "Our own correction for the longest sound waves, which phono3py's mesh samples poorly, gives 8% of the conductivity.", "The grains' walls are taken to scatter every phonon. The conductivity in grains includes 0.70 W/(m K) of tunnelling, which was calculated again with the walls' scattering added to the modes' widths. The values by axis within one grain include tunnelling.", "Tunnelling isn't calculated again for the mean values without four-phonon scattering and with one isotope of each element, but is held at 0.70 W/(m K).", "By the fitted force constants, the lowest optical mode at Γ is 50 cm⁻¹, with 50% of its kinetic energy on O (31% on O8) and 45% on Ca (25% on Ca4 and 11% on Ca2); and the lowest mode of the waves that double the cell, at q = (0, 1/2, 1/2), is 27 cm⁻¹, with 49% of its kinetic energy on Ca (18% on Ca4 and 14% on Ca3) and 41% on O (19% on O8). Under 40 cm⁻¹ the fit can be off by tens of cm⁻¹, and can hide a weak instability. A mode can be low because its atoms are heavy, so these shares needn't show which atom is held most loosely.", "A separate calculation of its harmonic spectrum, by frozen waves, found no imaginary mode at its own wavevectors.", "The remaining notes are on the crystal's structure and ground state.", "The crystal lies 16 meV per atom above another structure of this formula, a measured one (COD 9014595) in space group Pnma."]}, "run_times": {"this_property": ["Drawing of randomly displaced supercells: 9 s on 4 vCPUs (AMD EPYC).", "r²SCAN single point, 74 runs: from 10 s (168 atoms, 1 k-point) to 94 s (280 atoms, 4 k-points) on 16 vCPUs (AMD EPYC), summing to 40 min.", "r²SCAN DFPT permittivity and Born charges with their ground state (56 atoms, 12 k-points, further k-points of its own for the field's response): 52 s on 16 vCPUs (AMD EPYC).", "phono3py and FourPhonon, phonon Boltzmann transport with three-phonon scattering and randomly sampled four-phonon processes, after a fit of force constants to given forces (56 atoms, 45 three-phonon q-points): 20 min on 32 vCPUs (AMD EPYC).", "Together these used 22 vCPU-hours."]}}